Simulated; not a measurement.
{"formula": "HfZr2Ir", "space_group": "I-42m", "property": "Bader charges", "method": {"name": "r²SCAN, with Bader's analysis of the density", "program": "our DFT code", "known_error": "In our tests on over 100 crystals, our DFT code's and VASP's mean charges of an element differed by 0.01 e in the median, and by about 0.3 e at most, in perchlorates, where our DFT code's match a calculation with all the electrons."}, "notes": ["Sites are numbered by element in the order of the structure's list, and are given only where an element's atoms differ by 0.05 e or more.", "A Bader charge is not an oxidation state: in a salt it's usually smaller, and in an alloy it also counts how the atoms share the space.", "Our own script averages the atoms' charges, and gives any maximum of the density on a bond between two like atoms of a non-metal or metalloid to those atoms.", "Electrons between the atoms, as in an electride, count as an atom's unless the density has a maximum there.", "The values leave out spin–orbit coupling."], "caution": "The crystal's structure or ground state is in some doubt; see the notes after the results.", "structure": {"cell": {"a": 10.735, "c": 5.716}, "sites": [["Hf", "8i", 0.2054, 0.2054, 0.2603], ["Zr", "8f", 0.3529, 0, 0], ["Zr", "8i", 0.096, 0.096, 0.7631], ["Ir", "8g", 0.2914, 0, 0.5]], "relaxed_in": "r²SCAN", "starting_structure": "a calculated one, made by putting other elements into a structure from the Materials Project or the Crystallography Open Database and relaxing it with the learned potential PET-OMat"}, "values": {"mean_charges_e": {"Hf": 0.83, "Zr": 0.97, "Ir": -2.77}, "charges_of_unlike_sites_e": {"Zr1": 1.25, "Zr2": 0.69}, "mean_basin_volumes_Å3": {"Hf": 18.2, "Zr": 17.5, "Ir": 29.2}}, "ground_state": {"method": "r²SCAN", "program": "our DFT code", "energy_above_hull_meV_per_atom": 33, "magnetic_order": "ferromagnetic", "kind_of_order_is_decided_in_this_method": false}, "notes_on_the_results": {"notes": ["The remaining notes are on the crystal's structure and ground state.", "The magnetic order is undecided, since the lowest states are too close to rank with confidence. DFT often gives a metal weak moments that the real one lacks, so this one's may not be real."]}, "run_times": {"this_property": ["Our DFT code, r²SCAN single point with Bader charges (16 atoms, 320 k-points, spin-polarised): 60 s on 16 vCPUs (AMD EPYC)."]}}